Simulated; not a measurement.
{"formula": "Ni2Pt", "space_group": "C2/m", "property": "shifts of the vibrations at Γ with pressure", "method": {"name": "harmonic modes at Γ, from force constants by displacements in r²SCAN, in cells with 2% less and more volume, with the shape and atoms relaxed, in the same magnetic order", "program": "The DFT code, with our own scripts for the modes and their slopes", "known_error": "In our only test on a metal, Sb, the slope was nearly twice the measured one, while in 14 insulators without moments, half of 62 measured slopes, all under 10 cm⁻¹ per GPa, were met within 0.4."}, "notes": ["A Grüneisen parameter is −d ln ν/d ln V, and a slope is that times the frequency over the bulk modulus, both at zero pressure and 0 K.", "A line whose frequency is imaginary or zero is given no shift.", "In our tests, two codes' Grüneisen parameters differed by up to 0.15 for lines above 170 cm⁻¹, and mostly by up to 0.4 for those from 90 to 150, and none under 90 was compared. For a line near 90 cm⁻¹ that pressure softens fast, they were −5.9 and −4.4.", "The cell's angles change too, so the axes' changes needn't add up to the volume's.", "A negative frequency is an imaginary one.", "The k-points can move a metal's low modes far: in our tests a denser mesh raised one by half in one metal, and made a large imaginary one real in another.", "Wavevectors q are in the reciprocal axes of the conventional cell.", "The values leave out spin–orbit coupling.", "The remaining notes are on the crystal's structure and ground state.", "r²SCAN can give a metal moments that are too large, or that the real one lacks, and can choose the wrong order."], "caution": "Some of these results are doubtful; see the notes after them.", "structure": {"cell": {"a": 8.098, "b": 3.696, "c": 5.171, "beta": 107.14}, "sites": [["Ni", "2a", 0, 0, 0], ["Ni", "2c", 0, 0, 0.5], ["Ni", "4i", 0.3316, 0, 0.1641], ["Pt", "4i", 0.34, 0, 0.6791]], "relaxed_in": "r²SCAN", "starting_structure": "a calculated one from the Alexandria database"}, "values": {"highest_mode_slope_cm-1_per_GPa": null, "highest_mode_gruneisen_parameter": null, "least_gruneisen_parameter_of_modes_from_50_cm-1": null, "modes": [{"frequency_cm-1": -222, "symmetry": "Bg", "allowed_in": "Raman", "gruneisen_parameter": null, "slope_cm-1_per_GPa": null, "kinetic_energy_and_motion": "Pt 99%"}, {"frequency_cm-1": 105, "symmetry": "Ag", "allowed_in": "Raman", "gruneisen_parameter": null, "slope_cm-1_per_GPa": null, "kinetic_energy_and_motion": "Pt 87%"}, {"frequency_cm-1": 132, "symmetry": "Bu", "allowed_in": "infrared", "gruneisen_parameter": null, "slope_cm-1_per_GPa": null, "kinetic_energy_and_motion": "Ni 85%"}, {"frequency_cm-1": 139, "symmetry": "Ag", "allowed_in": "Raman", "gruneisen_parameter": null, "slope_cm-1_per_GPa": null, "kinetic_energy_and_motion": "Pt 84%, Ni 16%"}, {"frequency_cm-1": 156, "symmetry": "Bu", "allowed_in": "infrared", "gruneisen_parameter": null, "slope_cm-1_per_GPa": null, "kinetic_energy_and_motion": "Ni 78%, Pt 22%"}, {"frequency_cm-1": 167, "symmetry": "Au", "allowed_in": "infrared", "gruneisen_parameter": null, "slope_cm-1_per_GPa": null, "kinetic_energy_and_motion": "Ni 78%, Pt 22%"}, {"frequency_cm-1": 173, "symmetry": "Bg", "allowed_in": "Raman", "gruneisen_parameter": null, "slope_cm-1_per_GPa": null, "kinetic_energy_and_motion": "Ni 99%"}, {"frequency_cm-1": 197, "symmetry": "Bu", "allowed_in": "infrared", "gruneisen_parameter": null, "slope_cm-1_per_GPa": null, "kinetic_energy_and_motion": "Ni 90%"}, {"frequency_cm-1": 201, "symmetry": "Au", "allowed_in": "infrared", "gruneisen_parameter": null, "slope_cm-1_per_GPa": null, "kinetic_energy_and_motion": "Ni 85%, Pt 15%"}, {"frequency_cm-1": 204, "symmetry": "Ag", "allowed_in": "Raman", "gruneisen_parameter": null, "slope_cm-1_per_GPa": null, "kinetic_energy_and_motion": "Ni 88%"}, {"frequency_cm-1": 207, "symmetry": "Au", "allowed_in": "infrared", "gruneisen_parameter": null, "slope_cm-1_per_GPa": null, "kinetic_energy_and_motion": "Ni 100%"}, {"frequency_cm-1": 214, "symmetry": "Bu", "allowed_in": "infrared", "gruneisen_parameter": null, "slope_cm-1_per_GPa": null, "kinetic_energy_and_motion": "Ni 98%"}, {"frequency_cm-1": 234, "symmetry": "Bu", "allowed_in": "infrared", "gruneisen_parameter": null, "slope_cm-1_per_GPa": null, "kinetic_energy_and_motion": "Ni 95%"}, {"frequency_cm-1": 237, "symmetry": "Ag", "allowed_in": "Raman", "gruneisen_parameter": null, "slope_cm-1_per_GPa": null, "kinetic_energy_and_motion": "Ni 82%, Pt 18%"}, {"frequency_cm-1": 254, "symmetry": "Bu", "allowed_in": "infrared", "gruneisen_parameter": null, "slope_cm-1_per_GPa": null, "kinetic_energy_and_motion": "Ni 79%, Pt 21%"}], "bulk_modulus_GPa": 225, "percent_change_of_axes_for_1_percent_of_volume": {"a": 0.35, "b": 0.31, "c": 0.34}}, "ground_state": {"method": "r²SCAN", "program": "dft", "energy_above_hull_meV_per_atom": 9, "magnetic_order": "ferromagnetic"}, "notes_on_the_results": {"notes": ["In frozen waves, with the same functional and other k-points, the mode nearest to the one at 222i cm⁻¹ lies at 101, so that frequency is doubtful.", "If it's really a metal, free electrons largely hide the infrared lines.", "Unless it comes from the unevenness of this run's forces, an imaginary frequency means that in r²SCAN the crystal would distort along that vibration. Moving the atoms along the vibration at 222i cm⁻¹ would lower the space group to P-1.", "No shift counts as a value, since the structure comes out unstable.", "In at least one of the cells the forces are far from proportional to the displacements, so these figures are rough.", "Its harmonic spectrum, by frozen waves, has a mode of 205i cm⁻¹ at q = (1/2, 1/2, 0). Harmonic force constants are symmetric, but those from this crystal's frozen waves depart from that by up to 2.7 eV/Å², where under 0.01 is usual. So the waves' forces are unsound, perhaps because the electrons didn't keep one state as the atoms moved, and they don't show whether the crystal would distort. The same may have spoilt the numbers here. r²SCAN can invent an imaginary mode in a magnetic metal: in our test it gave a stable ferromagnet (hcp Co) a large one, in two programs."]}, "run_times": {"this_property": ["r²SCAN relaxation in a fixed cell, 9 runs (6 atoms, 1,280 k-points, spin-polarised): from 22 s (1 step) to 52 s (4 steps) on 16 vCPUs (AMD EPYC), summing to 5.2 min.", "r²SCAN finite-difference Γ-point phonons with their ground state, 3 runs (6 atoms, 1,280 k-points, spin-polarised): 27 min to 3.6 h each on 16 vCPUs (Intel Xeon), summing to 4.9 h.", "Together these used 80 vCPU-hours."]}}